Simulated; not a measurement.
{"material": "amorphous C₄₅N₂₃Si₁₇H₁₅ at 3.127 g/cm³", "family": "covalent amorphous films", "design": {"base": "C", "second": "N", "second_percent": 23, "third": "Si", "third_percent": 17, "fourth": "H", "fourth_percent": 15, "packing": 104}, "nominal_atomic_percent": {"C": 45.0, "H": 15.0, "N": 23.0, "Si": 17.0}, "method": "One cell of this glass, which learned potentials quenched from the melt and DFT then relaxed. One cell's values scatter about the glass's. Springs hindered gas molecules from forming while it was hot, and where there is Si they also hinder any O from bonding to C or H. The density is an input. So fast a quench leaves far more dangling bonds than a real film has, and the composition may really crystallise or unmix. VASP then calculated the cells in r²SCAN+rVV10 at one k-point, without spin. A cell counts as relaxed if no force is over 0.15 eV/Å. A learned potential proposes how the ions follow a strain or a field, and directions in which it slides are pinned. That can leave one cell's modulus a fifth too high. The moduli are Voigt's averages, an upper bound. Neighbours are counted within 0.4 Å of the sum of their covalent radii but not across four-membered rings, and their means are over the atoms other than hydrogen. The mean bond length averages each kind of bond's median, and leaves out bonds to hydrogen. The formation energy is from the elements' crystals and molecules, whose runs had their own cutoff and k-meshes, with no correction. The electrons' responses are plain r²SCAN's. The spectrum is of independent electrons on a finer mesh, with the empty bands raised by HSE06's shift. The index is at 633 nm, from ε∞ in a finite field, with that spectrum's dispersion. A defect's absorption can pull a cell's index below √ε∞.", "check_against_measurements": {"summary": "Against measurements on deposited films, at their measured densities, this method's mean error, and its root-mean-square error in a change, were: Young's modulus 15% high and 31% (9 cases, and 4 with no value); index 31% high and 76% (10 cases, and 7 with no value); dielectric constant κ 4% low and 23% (13 cases, and 1 with no value). Over amorphous materials of all sorts, they were 1% high and 2% for 50 bond lengths, and 1% high and 13% for 53 coordination numbers. The index did no better than predicting no change. No formation energy or thermal conductivity was compared.", "properties": {"Young's modulus": {"bar": "missed, with an error in a change of 31%, against a bar of 22% and 143% for predicting no change", "least_change_taken_as_resolved": "37%"}, "dielectric constant κ": {"bar": "missed, with an error in a change of 23%, against a bar of 15% and 40% for predicting no change", "least_change_taken_as_resolved": "27%"}, "mean bond length": {"bar": "missed, with an error in a change of 2.7% among films, against a bar of 2% and 22% for predicting no change", "least_change_taken_as_resolved": "4%"}, "mean coordination number": {"bar": "missed, with an error in a change of 13% (15% among films), against a bar of 10% and 69% for predicting no change", "least_change_taken_as_resolved": "17%"}}, "failed": {"refractive index": "an error in a change of 76%, against a bar of 3.5% and 18% for predicting no change"}}, "caution": "Some of these results are doubtful; see the notes after them.", "atoms_in_the_cell": {"C": 50, "H": 16, "N": 26, "Si": 19}, "density_g_per_cm3": 3.127, "youngs_modulus_gpa": 367.453, "mean_coordination": 3.579, "mean_bond_length_angstrom": 1.611, "formation_energy_ev_per_atom": -0.046, "pressure_gpa": 22.31, "bulk_modulus_gpa": 276.697, "shear_modulus_gpa": 143.686, "electronic_dielectric_constant": 5.425, "hse06_gap_between_levels_at_gamma_ev": 1.797, "failures": [], "structure_from_the_learned_potential": {"cubic_cell_side_angstrom": 9.3, "positions_angstrom": {"C": [[0.601, 1.431, 6.074], [6.069, 2.208, 7.658], [1.375, 4.133, 7.006], [8.168, 3.656, 6.547], [7.412, 4.004, 8.672], [8.961, 3.9, 8.716], [2.045, 3.337, 1.209], [2.75, 0.236, 6.333], [2.197, 1.998, 8.075], [1.383, 4.545, 4.472], [3.255, 3.664, 5.689], [3.799, 0.222, 9.184], [3.812, 3.764, 8.03], [4.204, 3.344, 6.667], [2.695, 5.537, 0.586], [9.181, 5.171, 1.646], [9.284, 4.066, 7.269], [1.538, 2.098, 3.686], [5.876, 0.723, 8.078], [2.255, 3.518, 3.614], [3.547, 1.565, 8.589], [7.367, 2.921, 7.545], [1.753, 1.891, 1.214], [2.107, 7.184, 6.692], [5.686, 2.452, 9.182], [2.4, 4.021, 2.281], [5.242, 2.494, 6.493], [4.463, 0.61, 7.805], [9.194, 2.336, 9.051], [5.876, 0.912, 0.282], [7.253, 0.65, 0.82], [0.824, 8.462, 5.294], [6.903, 3.116, 0.441], [0.805, 1.798, 2.372], [4.073, 0.002, 6.644], [2.826, 5.348, 1.938], [7.903, 9.006, 6.096], [2.269, 3.638, 8.098], [3.5, 3.541, 4.381], [1.911, 4.304, 0.118], [2.203, 8.397, 5.661], [8.171, 1.847, 8.174], [1.168, 1.527, 9.153], [0.418, 2.122, 4.678], [4.258, 2.791, 9.13], [7.877, 1.913, 0.318], [0.006, 0.089, 5.779], [1.946, 4.162, 5.809], [1.91, 1.26, 6.783], [0.438, 4.846, 0.232]], "H": [[2.881, 8.098, 4.875], [0.66, 5.692, 2.173], [2.674, 1.372, 1.474], [8.41, 5.917, 1.477], [8.205, 0.89, 7.729], [7.822, 7.997, 5.705], [7.902, 8.756, 7.15], [8.813, 6.827, 6.669], [9.277, 1.957, 6.75], [1.711, 6.352, 6.129], [0.129, 2.62, 2.188], [4.145, 4.762, 8.241], [8.969, 1.446, 4.279], [2.291, 1.345, 3.886], [3.899, 3.084, 0.81], [6.396, 9.148, 7.716]], "N": [[2.313, 8.219, 2.713], [3.374, 6.735, 7.192], [5.205, 6.5, 9.066], [0.251, 8.024, 0.648], [6.619, 6.211, 4.133], [1.15, 7.493, 7.737], [8.895, 7.398, 3.211], [1.565, 5.928, 4.104], [8.706, 6.259, 5.847], [8.519, 4.243, 2.578], [4.752, 3.654, 3.88], [9.284, 0.631, 2.506], [5.675, 1.757, 5.419], [2.902, 8.489, 9.25], [4.989, 8.461, 5.943], [5.99, 5.786, 6.639], [7.84, 6.92, 8.5], [4.793, 0.147, 0.818], [6.789, 9.088, 3.727], [4.504, 7.321, 2.449], [4.185, 0.943, 3.327], [6.95, 7.383, 1.614], [5.723, 4.969, 2.033], [7.722, 3.932, 5.264], [4.041, 6.102, 4.584], [6.799, 2.319, 3.011]], "Si": [[0.206, 6.568, 8.825], [0.679, 8.398, 2.383], [7.55, 0.851, 2.616], [3.981, 8.941, 2.379], [5.276, 2.058, 3.761], [5.213, 5.308, 3.645], [6.94, 3.76, 2.097], [1.317, 8.896, 8.804], [3.521, 6.837, 8.867], [7.236, 7.513, 3.256], [5.536, 6.534, 1.407], [6.556, 5.779, 8.243], [4.643, 6.739, 6.027], [6.297, 0.15, 5.344], [7.776, 8.188, 0.433], [2.982, 6.626, 3.23], [0.334, 6.911, 4.614], [7.236, 5.554, 5.523], [9.034, 3.763, 4.18]]}}, "structure_relaxed_by_dft": {"cubic_cell_side_angstrom": 9.3, "positions_angstrom": {"C": [[0.584, 1.438, 6.068], [6.087, 2.209, 7.641], [1.384, 4.155, 7.019], [8.169, 3.659, 6.547], [7.423, 3.991, 8.678], [8.968, 3.889, 8.717], [2.036, 3.327, 1.215], [2.723, 0.252, 6.339], [2.206, 2.003, 8.076], [1.387, 4.515, 4.477], [3.274, 3.694, 5.686], [3.723, 0.259, 0.04], [3.817, 3.768, 8.033], [4.228, 3.376, 6.666], [2.707, 5.508, 0.602], [9.199, 5.165, 1.645], [9.283, 4.087, 7.27], [1.514, 2.072, 3.679], [5.881, 0.712, 8.055], [2.23, 3.483, 3.627], [3.573, 1.52, 8.585], [7.382, 2.91, 7.538], [1.732, 1.885, 1.212], [2.113, 7.21, 6.698], [5.697, 2.441, 9.167], [2.394, 3.996, 2.299], [5.254, 2.517, 6.484], [4.486, 0.701, 7.712], [9.196, 2.328, 9.037], [5.874, 0.907, 0.259], [7.239, 0.636, 0.806], [0.827, 8.476, 5.274], [6.91, 3.102, 0.435], [0.783, 1.779, 2.368], [4.079, 0.011, 6.663], [2.837, 5.317, 1.954], [7.897, 9.011, 6.087], [2.283, 3.624, 8.103], [3.481, 3.514, 4.386], [1.925, 4.286, 0.123], [2.197, 8.416, 5.655], [8.177, 1.829, 8.17], [1.172, 1.534, 9.141], [0.393, 2.104, 4.671], [4.272, 2.782, 9.125], [7.874, 1.9, 0.311], [0.007, 0.084, 5.791], [1.956, 4.17, 5.821], [1.912, 1.279, 6.766], [0.45, 4.838, 0.235]], "H": [[2.891, 8.12, 4.882], [0.687, 5.665, 2.181], [2.654, 1.369, 1.485], [8.435, 5.92, 1.477], [8.222, 0.856, 7.746], [7.788, 8.013, 5.665], [7.867, 8.724, 7.135], [8.786, 6.879, 6.665], [9.269, 1.984, 6.729], [1.735, 6.36, 6.146], [0.097, 2.59, 2.19], [4.14, 4.766, 8.276], [8.936, 1.426, 4.283], [2.27, 1.31, 3.869], [3.924, 3.073, 0.81], [6.377, 9.12, 7.694]], "N": [[2.312, 8.198, 2.734], [3.392, 6.8, 7.216], [5.215, 6.511, 9.078], [0.254, 7.99, 0.663], [6.633, 6.211, 4.128], [1.172, 7.506, 7.749], [8.901, 7.378, 3.222], [1.578, 5.907, 4.094], [8.703, 6.279, 5.862], [8.531, 4.227, 2.569], [4.716, 3.667, 3.829], [9.267, 0.605, 2.49], [5.655, 1.779, 5.388], [2.886, 8.508, 0.014], [4.986, 8.496, 5.917], [5.996, 5.833, 6.643], [7.835, 6.923, 8.504], [4.803, 0.118, 0.798], [6.772, 9.091, 3.719], [4.504, 7.303, 2.444], [4.17, 0.989, 3.223], [6.955, 7.389, 1.623], [5.755, 4.967, 2.044], [7.706, 3.948, 5.263], [4.069, 6.134, 4.588], [6.798, 2.322, 3.001]], "Si": [[0.207, 6.558, 8.801], [0.673, 8.38, 2.395], [7.537, 0.849, 2.607], [3.969, 8.903, 2.422], [5.261, 2.087, 3.734], [5.232, 5.292, 3.666], [6.953, 3.756, 2.087], [1.292, 8.89, 8.821], [3.525, 6.834, 8.898], [7.242, 7.513, 3.266], [5.554, 6.521, 1.42], [6.553, 5.787, 8.244], [4.65, 6.773, 6.033], [6.302, 0.186, 5.334], [7.779, 8.175, 0.436], [2.988, 6.604, 3.254], [0.355, 6.898, 4.627], [7.238, 5.567, 5.528], [9.026, 3.764, 4.188]]}}, "notes_on_the_results": {"known_limit": "A later test found that the cells of amorphous C₄₅N₂₃Si₁₇H₁₅ at 3.127 g/cm³ (a packing of 104) have partly unmixed. On average, C is 69% of the atoms in a cell's richer half and 14% in the other, where a random mix would give about 53% and 37%. The means over the cells may therefore depend on their size, and needn't be a uniform film's. "}, "run_times": ["melt and quenches on learned NEPs in LAMMPS, and an anneal on PET-MAD-S 1.6, 6 runs (111 to 114 atoms): 3,300 to 4,762 s each on 4 vCPUs (AMD EPYC, Intel Xeon).", "r²SCAN+rVV10 relaxation in VASP, 6 runs (111 to 114 atoms): 258 to 484 s each on 16 vCPUs (AMD EPYC, Intel Xeon).", "r²SCAN response to a field in VASP, 3 runs (111 to 114 atoms): 377 to 1,140 s each on 16 vCPUs (AMD EPYC, Intel Xeon).", "r²SCAN+rVV10 force constants in VASP, 3 runs (111 to 114 atoms): 444 to 512 s each on 16 vCPUs (AMD EPYC).", "r²SCAN+rVV10 elastic constants in VASP, 6 runs (111 to 114 atoms): 519 to 764 s each on 16 vCPUs (AMD EPYC, Intel Xeon).", "HSE06 levels in VASP, 4 runs (111 to 114 atoms): 53 to 99 s each on 16 vCPUs (AMD EPYC, Intel Xeon).", "r²SCAN optical spectrum in VASP, 4 runs (111 to 114 atoms): 208 to 672 s each on 16 vCPUs (AMD EPYC, Intel Xeon).", "r²SCAN response to a field in VASP, with no result: 2,629 s on 16 vCPUs (AMD EPYC)."]}